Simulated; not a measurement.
{"series": "Responses to fields and strains: Hf0.25Zr0.75O2 with n Ce on cation sites, in a cell of 32 formula units, stress-free", "what_changes": "the number n", "about": "These values are gathered from the members' own records, and the series may have further members that aren't given here. A pair of members is compared in the methods that have both. The methods disagree on it if two put it in opposite orders, each by more than any stated margin, and it's otherwise too close to tell if one is within that margin. Signs are counted likewise. A percentage is null where the mean size is within the margin. Agreement between methods doesn't show that they're right.", "quantities": [{"quantity": "the polar phase's mean static permittivity", "methods_and_checks": ["DFT, for one domain at 0 K, from structures that the learned potential PET-MAD proposed. Each functional has its own relaxations. Against measurements, the static permittivity of stress-free cells in r²SCAN+rVV10 had errors of −31 to +145% (8 values) in HfO2 and its alloys and −11 to +27% (6 values) in ZrO2 and its alloys."], "members": [{"member": "n = 0 (Zr24Hf8O64)", "r²SCAN+rVV10": 23.9, "r²SCAN": 24.7, "PBEsol": 25.3, "LDA": 23.6, "HSE06": 23.7}, {"member": "n = 1 (Zr24Hf7CeO64)", "r²SCAN+rVV10": 24.7, "r²SCAN": 25.5, "PBEsol": 26.1, "LDA": 24.4, "HSE06": 24.4}, {"member": "n = 2 (Zr23Hf7Ce2O64)", "r²SCAN+rVV10": 25.2, "r²SCAN": 26.1, "PBEsol": 26.7, "LDA": 25.0, "HSE06": 25.0}], "agreement": {"margin": 0.2, "all methods": {"on_each_member's_sign": {"agree": 3, "disagree": 0}, "on_each_pair's_order": {"agree": 3, "disagree": 0}}, "r²SCAN against r²SCAN+rVV10": {"on_each_member's_sign": {"agree": 3, "disagree": 0}, "on_each_pair's_order": {"agree": 3, "disagree": 0}, "mean_difference": 0.833, "mean_absolute_difference_as_percent_of_the_mean_size": 3.4, "mean_absolute_difference_in_changes_between_members_as_percent_of_their_mean_size": 7.7}, "PBEsol against r²SCAN+rVV10": {"on_each_member's_sign": {"agree": 3, "disagree": 0}, "on_each_pair's_order": {"agree": 3, "disagree": 0}, "mean_difference": 1.43, "mean_absolute_difference_as_percent_of_the_mean_size": 5.8, "mean_absolute_difference_in_changes_between_members_as_percent_of_their_mean_size": 7.7}, "LDA against r²SCAN+rVV10": {"on_each_member's_sign": {"agree": 3, "disagree": 0}, "on_each_pair's_order": {"agree": 3, "disagree": 0}, "mean_difference": -0.267, "mean_absolute_difference_as_percent_of_the_mean_size": 1.1, "mean_absolute_difference_in_changes_between_members_as_percent_of_their_mean_size": 7.7}, "HSE06 against r²SCAN+rVV10": {"on_each_member's_sign": {"agree": 3, "disagree": 0}, "on_each_pair's_order": {"agree": 3, "disagree": 0}, "mean_difference": -0.233, "mean_absolute_difference_as_percent_of_the_mean_size": 0.9, "mean_absolute_difference_in_changes_between_members_as_percent_of_their_mean_size": 7.7}}}, {"quantity": "the polar phase's e33, in C/m²", "methods_and_checks": ["DFT, for one domain at 0 K, from structures that the learned potential PET-MAD proposed. Each functional has its own relaxations. Signs are for an axis along the polarisation, as counted from the fluorite structure. This quantity wasn't checked against measurements in HfO2 or ZrO2."], "members": [{"member": "n = 0 (Zr24Hf8O64)", "r²SCAN+rVV10": -1.59, "r²SCAN": -1.43, "PBEsol": -1.5, "LDA": -1.69, "HSE06": -1.38}, {"member": "n = 1 (Zr24Hf7CeO64)", "r²SCAN+rVV10": -1.68, "r²SCAN": -1.5, "PBEsol": -1.57, "LDA": -1.79, "HSE06": -1.43}, {"member": "n = 2 (Zr23Hf7Ce2O64)", "r²SCAN+rVV10": -1.71, "r²SCAN": -1.52, "PBEsol": -1.59, "LDA": -1.82, "HSE06": -1.45}], "agreement": {"margin": 0.015, "all methods": {"on_each_member's_sign": {"agree": 3, "disagree": 0}, "on_each_pair's_order": {"agree": 3, "disagree": 0}}, "r²SCAN against r²SCAN+rVV10": {"on_each_member's_sign": {"agree": 3, "disagree": 0}, "on_each_pair's_order": {"agree": 3, "disagree": 0}, "mean_difference": 0.177, "mean_absolute_difference_as_percent_of_the_mean_size": 10.6, "mean_absolute_difference_in_changes_between_members_as_percent_of_their_mean_size": 25.0}, "PBEsol against r²SCAN+rVV10": {"on_each_member's_sign": {"agree": 3, "disagree": 0}, "on_each_pair's_order": {"agree": 3, "disagree": 0}, "mean_difference": 0.107, "mean_absolute_difference_as_percent_of_the_mean_size": 6.4, "mean_absolute_difference_in_changes_between_members_as_percent_of_their_mean_size": 25.0}, "LDA against r²SCAN+rVV10": {"on_each_member's_sign": {"agree": 3, "disagree": 0}, "on_each_pair's_order": {"agree": 3, "disagree": 0}, "mean_difference": -0.107, "mean_absolute_difference_as_percent_of_the_mean_size": 6.4, "mean_absolute_difference_in_changes_between_members_as_percent_of_their_mean_size": 8.3}, "HSE06 against r²SCAN+rVV10": {"on_each_member's_sign": {"agree": 3, "disagree": 0}, "on_each_pair's_order": {"agree": 3, "disagree": 0}, "mean_difference": 0.24, "mean_absolute_difference_as_percent_of_the_mean_size": 14.5, "mean_absolute_difference_in_changes_between_members_as_percent_of_their_mean_size": 41.7}}}, {"quantity": "the polar phase's d33 with its plane clamped, in pm/V", "methods_and_checks": ["DFT, for one domain at 0 K, from structures that the learned potential PET-MAD proposed. Each functional has its own relaxations. Signs are for an axis along the polarisation, as counted from the fluorite structure. This quantity wasn't checked against measurements in HfO2 or ZrO2."], "members": [{"member": "n = 0 (Zr24Hf8O64)", "r²SCAN+rVV10": -4.15, "r²SCAN": -3.69, "PBEsol": -4.05, "LDA": -4.45, "HSE06": -3.43}, {"member": "n = 1 (Zr24Hf7CeO64)", "r²SCAN+rVV10": -4.48, "r²SCAN": -3.95, "PBEsol": -4.33, "LDA": -4.8, "HSE06": -3.61}, {"member": "n = 2 (Zr23Hf7Ce2O64)", "r²SCAN+rVV10": -4.62, "r²SCAN": -4.05, "PBEsol": -4.44, "LDA": -4.92, "HSE06": -3.69}], "agreement": {"margin": 0.05, "all methods": {"on_each_member's_sign": {"agree": 3, "disagree": 0}, "on_each_pair's_order": {"agree": 3, "disagree": 0}}, "r²SCAN against r²SCAN+rVV10": {"on_each_member's_sign": {"agree": 3, "disagree": 0}, "on_each_pair's_order": {"agree": 3, "disagree": 0}, "mean_difference": 0.52, "mean_absolute_difference_as_percent_of_the_mean_size": 11.8, "mean_absolute_difference_in_changes_between_members_as_percent_of_their_mean_size": 23.4}, "PBEsol against r²SCAN+rVV10": {"on_each_member's_sign": {"agree": 3, "disagree": 0}, "on_each_pair's_order": {"agree": 3, "disagree": 0}, "mean_difference": 0.143, "mean_absolute_difference_as_percent_of_the_mean_size": 3.2, "mean_absolute_difference_in_changes_between_members_as_percent_of_their_mean_size": 17.0}, "LDA against r²SCAN+rVV10": {"on_each_member's_sign": {"agree": 3, "disagree": 0}, "on_each_pair's_order": {"agree": 3, "disagree": 0}, "mean_difference": -0.307, "mean_absolute_difference_as_percent_of_the_mean_size": 6.9, "mean_absolute_difference_in_changes_between_members_as_percent_of_their_mean_size": 4.3}, "HSE06 against r²SCAN+rVV10": {"on_each_member's_sign": {"agree": 3, "disagree": 0}, "on_each_pair's_order": {"agree": 3, "disagree": 0}, "mean_difference": 0.84, "mean_absolute_difference_as_percent_of_the_mean_size": 19.0, "mean_absolute_difference_in_changes_between_members_as_percent_of_their_mean_size": 44.7}}}, {"quantity": "the tetragonal phase's mean static permittivity", "methods_and_checks": ["DFT, for one domain at 0 K, from structures that the learned potential PET-MAD proposed. Each functional has its own relaxations. Against measurements, the static permittivity of stress-free cells in r²SCAN+rVV10 had errors of −31 to +145% (8 values) in HfO2 and its alloys and −11 to +27% (6 values) in ZrO2 and its alloys."], "members": [{"member": "n = 0 (Zr24Hf8O64)", "r²SCAN+rVV10": 53.5, "r²SCAN": 65.2, "PBEsol": 56.6, "LDA": 42.8, "HSE06": 56.9}, {"member": "n = 1 (Zr24Hf7CeO64)", "r²SCAN+rVV10": 52.9, "r²SCAN": 65.0, "PBEsol": 55.5, "LDA": 42.0, "HSE06": 56.9}, {"member": "n = 2 (Zr23Hf7Ce2O64)", "r²SCAN+rVV10": 52.4, "r²SCAN": 65.1, "PBEsol": 54.4, "LDA": 41.1, "HSE06": 57.1}], "agreement": {"margin": 0.4, "all methods": {"on_each_member's_sign": {"agree": 3, "disagree": 0}, "on_each_pair's_order": {"agree": 0, "disagree": 0, "too_close_to_tell": 3}}, "r²SCAN against r²SCAN+rVV10": {"on_each_member's_sign": {"agree": 3, "disagree": 0}, "on_each_pair's_order": {"agree": 0, "disagree": 0, "too_close_to_tell": 3}, "mean_difference": 12.2, "mean_absolute_difference_as_percent_of_the_mean_size": 23.0, "mean_absolute_difference_in_changes_between_members_as_percent_of_their_mean_size": 90.9}, "PBEsol against r²SCAN+rVV10": {"on_each_member's_sign": {"agree": 3, "disagree": 0}, "on_each_pair's_order": {"agree": 3, "disagree": 0}, "mean_difference": 2.57, "mean_absolute_difference_as_percent_of_the_mean_size": 4.8, "mean_absolute_difference_in_changes_between_members_as_percent_of_their_mean_size": 100.0}, "LDA against r²SCAN+rVV10": {"on_each_member's_sign": {"agree": 3, "disagree": 0}, "on_each_pair's_order": {"agree": 3, "disagree": 0}, "mean_difference": -11.0, "mean_absolute_difference_as_percent_of_the_mean_size": 20.7, "mean_absolute_difference_in_changes_between_members_as_percent_of_their_mean_size": 54.5}, "HSE06 against r²SCAN+rVV10": {"on_each_member's_sign": {"agree": 3, "disagree": 0}, "on_each_pair's_order": {"agree": 0, "disagree": 0, "too_close_to_tell": 3}, "mean_difference": 4.03, "mean_absolute_difference_as_percent_of_the_mean_size": 7.6, "mean_absolute_difference_in_changes_between_members_as_percent_of_their_mean_size": 118.2}}}, {"quantity": "the monoclinic phase's mean static permittivity", "methods_and_checks": ["DFT, for one domain at 0 K, from structures that the learned potential PET-MAD proposed. Each functional has its own relaxations. Against measurements, the static permittivity of stress-free cells in r²SCAN+rVV10 had errors of −31 to +145% (8 values) in HfO2 and its alloys and −11 to +27% (6 values) in ZrO2 and its alloys."], "members": [{"member": "n = 0 (Zr24Hf8O64)", "r²SCAN+rVV10": 19.1, "r²SCAN": 19.5, "PBEsol": 20.0, "LDA": 19.0, "HSE06": 18.7}, {"member": "n = 1 (Zr24Hf7CeO64)", "r²SCAN+rVV10": 19.7, "r²SCAN": 20.0, "PBEsol": 20.5, "LDA": 19.4, "HSE06": 19.1}, {"member": "n = 2 (Zr23Hf7Ce2O64)", "r²SCAN+rVV10": 20.1, "r²SCAN": 20.4, "PBEsol": 20.9, "LDA": 19.8, "HSE06": 19.5}], "agreement": {"margin": 0.2, "all methods": {"on_each_member's_sign": {"agree": 3, "disagree": 0}, "on_each_pair's_order": {"agree": 3, "disagree": 0}}, "r²SCAN against r²SCAN+rVV10": {"on_each_member's_sign": {"agree": 3, "disagree": 0}, "on_each_pair's_order": {"agree": 3, "disagree": 0}, "mean_difference": 0.333, "mean_absolute_difference_as_percent_of_the_mean_size": 1.7, "mean_absolute_difference_in_changes_between_members_as_percent_of_their_mean_size": 10.0}, "PBEsol against r²SCAN+rVV10": {"on_each_member's_sign": {"agree": 3, "disagree": 0}, "on_each_pair's_order": {"agree": 3, "disagree": 0}, "mean_difference": 0.833, "mean_absolute_difference_as_percent_of_the_mean_size": 4.2, "mean_absolute_difference_in_changes_between_members_as_percent_of_their_mean_size": 10.0}, "LDA against r²SCAN+rVV10": {"on_each_member's_sign": {"agree": 3, "disagree": 0}, "on_each_pair's_order": {"agree": 3, "disagree": 0}, "mean_difference": -0.233, "mean_absolute_difference_as_percent_of_the_mean_size": 1.2, "mean_absolute_difference_in_changes_between_members_as_percent_of_their_mean_size": 20.0}, "HSE06 against r²SCAN+rVV10": {"on_each_member's_sign": {"agree": 3, "disagree": 0}, "on_each_pair's_order": {"agree": 3, "disagree": 0}, "mean_difference": -0.533, "mean_absolute_difference_as_percent_of_the_mean_size": 2.7, "mean_absolute_difference_in_changes_between_members_as_percent_of_their_mean_size": 20.0}}}]}